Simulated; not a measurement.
{"formula": "Na2CdCoO4", "space_group": "I-4", "property": "magnetic ordering temperature, exchange couplings and magnons", "method": {"name": "r²SCAN+U (U = 2.3 eV on Co) fit to collinear orders' energies, with a classical Monte Carlo", "program": "The DFT code and UppASD 6.0.2", "known_error": "On oxides and fluorides with a U it was mostly too low, and came within a quarter of the measured ordering temperature for 7 of 9 in our first test but only 1 of 11 in a second, where it gave 0.1 to 2 times the measured one, and it was far too high for a ferromagnetic iodide."}, "notes": ["The couplings are from the energies of collinear orders, with the relaxed crystal held. 20 runs were made, in cells of up to 32 atoms. The k-meshes have 24 to 60 points.", "The Curie–Weiss temperature is much rougher than an ordering temperature, and can have the wrong sign where couplings compete.", "A coupling's neighbours are the number of such pairs that an atom of its first site has, on average.", "With the same couplings, quantum spins S would have mean-field and Curie–Weiss temperatures (S + 1)/S times as large as these classical ones.", "With a U the couplings and magnons may still be too strong. Classical spins order too low, which can hide that in the temperature.", "The remaining notes are on the crystal's structure and ground state.", "In our tests on oxides, the gap in r²SCAN with a U missed measured ones by 0.5 eV on average, and was about as often too wide as too narrow.", "r²SCAN+U can choose the wrong magnetic order, or give one to a crystal that really has none."], "caution": "Some of these results are doubtful; see the notes after them.", "values": {"neel_temperature_K": 32, "mean_field_temperature_K": 75, "curie_weiss_temperature_K": -92, "model_keeps_the_order": true, "magnon_bandwidth_meV": 14, "fastest_magnon_speed_km_per_s": 8.0, "mean_spins_with_what_they_induce_μB": {"Co": 3.0}, "chief_couplings": [{"pair": "Co–Co", "distance_Å": 5.17, "neighbours": 8, "spins": "half opposed", "J_meV": -0.49}, {"pair": "Co–Co", "distance_Å": 5.54, "neighbours": 4, "spins": "opposed", "J_meV": -4.91}, {"pair": "Co–Co", "distance_Å": 7.84, "neighbours": 4, "spins": "parallel", "J_meV": -0.07}]}, "structure": {"cell": {"a": 5.544, "c": 6.731}, "sites": [["Na", "2a", 0, 0, 0], ["Na", "2c", 0, 0.5, 0.25], ["Cd", "2b", 0, 0, 0.5], ["Co", "2d", 0, 0.5, 0.75], ["O", "8g", 0.2038, 0.2726, 0.6685]], "relaxed_in": "r²SCAN+U (U = 2.3 eV on Co)", "starting_structure": "a calculated one from the Alexandria database"}, "ground_state": {"method": "r²SCAN+U", "program": "dft", "energy_above_hull_meV_per_atom": 109, "magnetic_order": "antiferromagnetic"}, "notes_on_the_results": {"notes": ["They are fitted to E = −Σ J e·e over pairs of unit vectors, so a positive J favours parallel spins. There are 7 couplings, out to 9.4 Å, which take in those of longer bonds. Of the couplings, 4 are too small to tell from none, and taken as none. The fit misses the energies by 0.04 meV per spin, where those energies span 22 meV per spin.", "All of one atom's couplings add up to: Co +19.4 meV. In such a sum each counts as positive where it favours this order. In the model, parallel spins lie 22 meV per spin above this order, with the structure held.", "In the model this order is stable against every small turn, so no spiral, canting or other order lies lower.", "In one direction its order has next to no stiffness, since its layers or chains are hardly coupled or since couplings cancel, and a lone layer or chain of such spins never quite orders. So the Monte Carlo's figure is only an estimate: the temperature at which the order spreads across the finite sample that was simulated, or across one of its layers. Whether and where the real crystal orders would depend on its anisotropy and on quantum fluctuations, which are left out.", "The magnons are from linear spin-wave theory without anisotropy. The lowest branch's long waves travel at up to 7.3 km/s. Another branch, with little or no gap, reaches 8.0 km/s, by the same theory in our own scripts. The second is taken as the magnons' speed."]}, "run_times": {"this_property": ["r²SCAN+U single point, 6 runs (spin-polarised): from 15 s (16 atoms, 48 k-points) to 72 s (32 atoms, 3×3×3 k-mesh) on 4 vCPUs (Intel Xeon), summing to 4.4 min.", "r²SCAN+U single point, 14 runs (spin-polarised): from 18 s (16 atoms, 60 k-points) to 53 s (32 atoms, 30 k-points) on 16 vCPUs (Intel Xeon), summing to 7.8 min.", "UppASD, classical Heisenberg Monte Carlo temperature scan with the model's ground state and spin waves (4 spins and 32 couplings per cell, supercells of some thousands of spins): 45 s on 16 vCPUs (AMD EPYC).", "Together these used 2.6 vCPU-hours."]}}